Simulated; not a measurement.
{"formula": "Ca2GaAlO5", "space_group": "Ima2", "property": "spontaneous polarisation and its reversal", "method": {"name": "r²SCAN, by the Berry phase along a path from a relaxed non-polar structure, at 0 K", "program": "The DFT code, with our own scripts for that structure, the path, the branch and the barrier", "known_error": "In our tests on 22 ferroelectric phases, the polarisation at 0 K was typically 28% from the one measured at finite temperature and usually too high, by half or more in all five with barriers under 5 meV per atom. At worst it was 6.6 times the measured one in SrBi₂Ta₂O₉ and 3.5 times in Sn₂P₂S₆, or 1.9 and 2.3 times other published values, which we took up only after seeing those misses. No measurement tests the barrier or the field."}, "notes": ["The polarisation is the change from the reference, a non-polar structure halfway to the reversed crystal, on the one branch that the Berry phase follows over 6 points of a path from there to the crystal, which are interpolated and not relaxed. It is the charge that this route carries, and one that moves other atoms, or turns whole molecules, can give another size or the opposite sign.", "The reference was relaxed with its symmetry held, and is given with its own axes, origin and order of sites.", "The shifts of the crystal's sites run from the reference to the crystal, and are measured from the mean of the O atoms.", "The reference is the top of the path. Another route could be easier.", "The ideal field comes from the path's steepest slope of the energy against the polarisation, with the whole crystal turning over at once. Real crystals switch at far lower fields, by moving the walls between domains, if they don't break down first.", "References were sought only in the crystal's primitive cell. An antipolar order that needs a larger cell wasn't tried, and could lie far lower, even below the crystal.", "Beside a near reference, a far one is taken for the top of the polar well only where a firm path with a low barrier leads to it.", "The remaining notes are on the crystal's structure and ground state.", "The gap in r²SCAN is typically 20 to 30% too narrow, by our tests."], "caution": "Some of these results are doubtful; see the notes after them.", "structure": {"cell": {"a": 14.725, "b": 5.388, "c": 5.236}, "sites": [["Ca", "8c", 0.1056, 0.0222, 0], ["Ga", "4b", 0.25, 0.5685, 0.0443], ["Al", "4a", 0, 0, 0.4926], ["O", "4b", 0.25, 0.6117, 0.4026], ["O", "8c", 0.0095, 0.7475, 0.2435], ["O", "8c", 0.1375, 0.0549, 0.4733]], "relaxed_in": "r²SCAN", "starting_structure": "a calculated one from the Open Quantum Materials Database"}, "values": {"spontaneous_polarisation_μC_per_cm2": 35.8, "switching_barrier_upper_bound_meV_per_atom": 57.5, "polar_well_depth_upper_bound_meV_per_atom": 57.5, "ideal_switching_field_upper_bound_MV_per_cm": 34.8, "its_components_along_the_axes_μC_per_cm2": {"c": 35.9}, "quanta_between_branches_μC_per_cm2": {"c": 40.4}, "shifts_along_the_polarisation_Å": {"Ca": 0.17, "Ga": 0.4, "Al": 0.13, "O1": -0.34, "O2": 0.14, "O3": 0.03}, "reference_band_gap_eV": 2.96, "reference_energy_above_the_crystal_meV_per_atom": 57.5, "reference_structure": {"space_group": "Imma", "cell": {"a": 5.133, "b": 14.965, "c": 5.38}, "sites": [["Ca", "8h", 0, 0.1055, 0.4789], ["Ga", "4e", 0, 0.25, 0.9323], ["Al", "4a", 0, 0, 0], ["O", "4e", 0, 0.25, 0.5934], ["O", "8g", 0.25, 0.5081, 0.25], ["O", "8h", 0, 0.1372, 0.0503]]}}, "ground_state": {"method": "r²SCAN", "program": "dft", "energy_above_hull_meV_per_atom": 0, "magnetic_order": "none"}, "notes_on_the_results": {"notes": ["The path has a gap at every point that was calculated.", "Another reference, in space group P4/mmm, lies 157 meV per atom above the crystal. Its unrelaxed path's barrier is 157 meV per atom. It gives the same polarisation.", "The search went on to far references, which take a large shear, or a shift of over 1.2 Å for some atom or 0.56 Å as a root mean square. Their paths' values are printed only for comparison, since a real crystal may well not switch by so long a route.", "A far one, in space group C2/c, lies 52.9 meV per atom above the crystal. Its unrelaxed path's barrier is 342 meV per atom, and it carries 85.3 μC/cm²."]}, "run_times": {"this_property": ["r²SCAN relaxation, 3 runs (18 atoms): from 8 s (72 k-points, 6 steps) to 15 s (60 k-points, 11 steps) on 16 vCPUs (AMD EPYC), summing to 34 s.", "r²SCAN relaxation (18 atoms, 75 k-points, 2 steps): 13 s on 4 vCPUs (AMD EPYC).", "r²SCAN single point, 3 runs: from 9 s (9 atoms, 384 k-points) to 26 s (18 atoms, 200 k-points) on 4 vCPUs (AMD EPYC), summing to 53 s.", "r²SCAN single point (18 atoms, 200 k-points): 8 s on 16 vCPUs (AMD EPYC).", "r²SCAN single point with band energies, 2 runs (18 atoms): 10 s (72 k-points, bands at 62 k-points) and 11 s (60 k-points, bands at 104 k-points) on 16 vCPUs (AMD EPYC).", "r²SCAN single point with band energies, 4 runs: from 8 s (9 atoms, 100 k-points, bands at 11 k-points) to 15 s (9 atoms, 100 k-points, bands at 65 k-points) on 4 vCPUs, summing to 50 s.", "r²SCAN single point with Berry-phase polarisation, 23 runs (18 atoms): from 17 s (5×5×5 k-mesh) to 53 s (6×6×6 k-mesh) on 4 vCPUs, summing to 12 min.", "Together these used 72 vCPU-minutes."]}}